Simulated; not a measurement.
{"formula": "Na5LiO2Se", "space_group": "P4/mmm", "property": "spin–orbit splittings at the band edges", "method": {"name": "r²SCAN with spin–orbit coupling", "program": "dft", "known_error": "In our tests on 11 semiconductors with no atom heavier than tellurium, r²SCAN's split-off energies were typically 5% under the measured ones (in Carrier and Wei, arXiv:cond-mat/0403409), while its gaps are usually too narrow, and its spin splittings have had only one test against measurement (Sakano et al., arXiv:1205.3005)."}, "notes": ["The bands, and so the gap, were made self-consistent with spin–orbit coupling, with no atom moved.", "The crystal has an inversion, which with time reversal keeps every level twofold, so no band's spins are split.", "The remaining notes are on the crystal's structure and ground state.", "The gap in r²SCAN is typically 20 to 30% too narrow, by our tests."], "values": {"r²SCAN_gap_without_the_coupling_eV": 1.73, "r²SCAN_gap_with_the_coupling_eV": 1.65, "valence_top_at": "Z", "conduction_bottom_at": "Γ", "valence_spin_splitting_meV": 0, "valence_spin_splitting_coefficient_α_eV_Å": 0, "conduction_spin_splitting_meV": 0, "conduction_spin_splitting_coefficient_α_eV_Å": 0}, "structure": {"cell": {"a": 4.511, "c": 8.415}, "sites": [["Na", "1a", 0, 0, 0], ["Na", "4i", 0, 0.5, 0.2358], ["Li", "1b", 0, 0, 0.5], ["O", "2g", 0, 0, 0.2893], ["Se", "1c", 0.5, 0.5, 0]], "relaxed_in": "r²SCAN", "starting_structure": "a calculated one, made by putting other elements into a structure from the Materials Project or the Crystallography Open Database and relaxing it with the learned potential PET-OMat"}, "ground_state": {"method": "r²SCAN", "program": "dft", "energy_above_hull_meV_per_atom": 46, "magnetic_order": "none"}, "notes_on_the_results": {"notes": ["Without the coupling, neither edge is a threefold level that lies clear of the other bands, so no split-off energy is given."]}, "run_times": {"this_property": ["r²SCAN+SOC single point with band energies (9 atoms, 75 k-points, with a search for the band edges over many further k-points): 7 s on 16 vCPUs (Intel Xeon)."]}}